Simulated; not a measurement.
{"formula": "C14H15NO2", "space_group": "Aea2", "property": "orbital make-up of the electronic states", "method": {"name": "r²SCAN+rVV10, with Löwdin's projections of the states", "program": "our DFT code", "known_error": "In our tests on 61 crystals, our DFT code and VASP agreed within 0.05 eV on a centre and 1 point on a share nine times in ten, but another choice of orbitals often changes a share by 10 to 60% of itself, and typically moves a centre by 0.1 eV, or by 0.3 for an early metal's d and 0.7 for a metal's p."}, "notes": ["Our DFT code projects the states on free atoms' orbitals, made orthogonal by Löwdin's method, and our own script averages over energy, so counts and shares are approximate.", "A shell's centre is the mean energy of the middle 80% of its filled states, over all its element's atoms, and its marks are the means around their 10% and 90% points. Its count includes its share of the bonds, so a formally empty shell has one too.", "Energies are from the valence-band top, and states are counted down to −12 eV. A shell may have gaps between its marks, so its centre is a mean and needn't be a level. Weight in a distant band can pull a mark far out, and the centre too.", "The shares of the highest filled and the lowest empty state are means over any states that are degenerate with them. Those within 0.3 eV can differ, since a flatter band nearby can outweigh that state.", "The rest of the states lies in shells that aren't named, such as most elements' outer s, or in no orbital, as between the atoms.", "The remaining notes are on the crystal's structure and ground state.", "In a crystal of molecules, the gap in r²SCAN+rVV10 was typically 35 to 45% narrower than by G₀W₀ in our tests."], "caution": "Some of these results are doubtful; see the notes after them.", "structure": {"cell": {"a": 7.049, "b": 26.672, "c": 6.025}, "sites": [["C", "8b", 0.0026, 0.1436, 0], ["C", "8b", 0.0055, 0.0469, 0.1832], ["C", "8b", 0.0792, 0.444, 0.4774], ["C", "8b", 0.0817, 0.3961, 0.3861], ["C", "8b", 0.0931, 0.2968, 0.2286], ["C", "8b", 0.0888, 0.1347, 0.2048], ["C", "8b", 0.0902, 0.087, 0.2953], ["H", "4a", 0, 0, 0.4532], ["H", "8b", 0.0428, 0.3192, 0.0882], ["H", "8b", 0.0688, 0.2574, 0.1943], ["H", "8b", 0.1488, 0.4744, 0.3894], ["H", "8b", 0.1511, 0.3904, 0.2278], ["H", "8b", 0.1579, 0.1656, 0.2897], ["H", "8b", 0.158, 0.0807, 0.4546], ["H", "8b", 0.2446, 0.3039, 0.2523], ["O", "8b", 0.0107, 0.1918, 0.9248], ["N", "4a", 0, 0, 0.2859]], "relaxed_in": "r²SCAN+rVV10", "starting_structure": "a measured one from the Crystallography Open Database"}, "values": {"filled_shells": {"C 2p": {"electrons_per_atom": 2.8, "centre_eV": -5.79, "lower_mark_eV": -10.1, "upper_mark_eV": -1.9}, "H 1s": {"electrons_per_atom": 0.7, "centre_eV": -6.55, "lower_mark_eV": -10.4, "upper_mark_eV": -3.8}, "O 2p": {"electrons_per_atom": 4.2, "centre_eV": -5.39, "lower_mark_eV": -8.9, "upper_mark_eV": -1.9}, "N 2p": {"electrons_per_atom": 3.7, "centre_eV": -6.22, "lower_mark_eV": -10.6, "upper_mark_eV": -0.5}}, "shares_within_0.3_eV_of_the_valence_band_top_percent": {"C 2p": 58, "N 2p": 27, "O 2p": 12, "H 1s": 2, "the rest": 2}, "shares_within_0.3_eV_of_the_conduction_band_bottom_percent": {"C 2p": 84, "H 1s": 4, "O 2p": 1, "the rest": 11}, "shares_of_the_highest_filled_state_percent": {"C 2p": 57, "N 2p": 27, "O 2p": 13, "H 1s": 2, "the rest": 2}, "shares_of_the_lowest_empty_state_percent": {"C 2p": 84, "H 1s": 4, "O 2p": 1, "N 2p": 1, "the rest": 11}}, "ground_state": {"method": "r²SCAN+rVV10", "program": "our DFT code", "energy_above_hull_meV_per_atom": 200, "magnetic_order": "none"}, "notes_on_the_results": {"notes": ["What a shell has below the lowest energy that is counted, as in the 2s bands of N, O and F, is left out, so its count can be short. That limit may run through a band here, so the marks and centres of C 2p, H 1s and N 2p may depend on it.", "The remaining notes are on the crystal's structure and ground state.", "Its volume ends 7% smaller than in the measured structure from which it began. The calculation leaves out thermal and zero-point expansion."]}, "run_times": {"this_property": ["Our DFT code, r²SCAN+rVV10 single point with density of states (64 atoms, 100 k-points, 800-point k-mesh for the density of states): 7.5 min on 16 vCPUs (Intel Xeon)."]}}